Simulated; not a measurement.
{"material": "amorphous Zn₆₆W₁₈Mg₉Ga₇ oxide", "nominal_atomic_percent": {"Ga": 2.92, "Mg": 3.76, "O": 58.25, "W": 7.52, "Zn": 27.56}, "how_its_cells_were_made": "The learned potential PET-MAD-S 1.6 cooled 6 melts of about 100 atoms (starting temperature 2200 to 2600 K) at 49 to 57 K/ps, with its pressure corrected to DFT's, to 45% of their starting temperature, and then to 300 K in a few ps. VASP, in r²SCAN+rVV10 without spin, then relaxed each glass's atoms and volume at 0 K. Springs kept the hot anions from pairing. So fast a quench leaves more disorder than a real glass has, and the composition may really crystallise or unmix.", "cell": "Number 4 of 6. One cell's values scatter about the glass's.", "atoms_in_the_cell": {"Ga": 4, "Mg": 3, "O": 57, "W": 7, "Zn": 27}, "structure": {"method": "A learned potential's quench, last relaxed in r²SCAN+rVV10 by our DFT code.", "cubic_cell_side_angstrom": 10.858, "positions_angstrom": {"Ga": [[9.82, 4.77, 5.64], [8.55, 7.95, 7.11], [8.77, 5.48, 2.5], [6.24, 4.12, 1.38]], "Mg": [[5.25, 0.83, 1.24], [0.27, 4.49, 0.3], [3.09, 10.79, 6.03]], "O": [[10.55, 0.61, 4.79], [7.62, 7.36, 8.93], [10.7, 0.56, 9.62], [5.86, 5.45, 8.35], [8.27, 3.62, 5.69], [6.96, 5.23, 0.03], [7.19, 8.21, 5.84], [3.44, 4.1, 6.65], [10.81, 3.13, 9.79], [4.62, 7.21, 9.96], [1.68, 6.25, 5.6], [2.72, 1.38, 4.75], [6.58, 1.44, 7.78], [0.03, 4.44, 7.13], [4.79, 10.13, 5.04], [1.25, 0.4, 7.19], [3.8, 7.47, 3.7], [8.89, 6.12, 7.02], [6.52, 2.36, 1.42], [5.58, 9.61, 8.03], [1.04, 7.72, 3.4], [4.48, 4.56, 1.19], [6.77, 8.21, 3.14], [9.86, 1.33, 1.84], [3.72, 2.06, 1.79], [9.2, 5.96, 4.28], [8.57, 9.6, 7.97], [1.67, 7.96, 0.3], [9.31, 9.19, 0.49], [7.08, 10.49, 1.52], [10.67, 3.38, 4.55], [1.99, 9.24, 5.47], [5.4, 2.54, 4.37], [2.83, 9.38, 8.37], [4.0, 7.43, 6.38], [9.7, 4.28, 1.59], [6.8, 7.91, 0.47], [3.83, 1.0, 7.53], [2.07, 5.09, 0.81], [1.32, 10.73, 2.08], [10.49, 6.13, 10.17], [5.09, 0.67, 10.18], [6.23, 5.41, 5.57], [2.24, 0.17, 10.34], [9.11, 7.16, 1.89], [9.82, 8.58, 5.76], [9.13, 9.36, 3.13], [0.27, 9.0, 8.81], [2.35, 6.2, 8.71], [4.09, 10.19, 2.04], [8.32, 1.38, 10.05], [7.03, 4.96, 2.85], [7.71, 0.5, 5.22], [8.44, 3.82, 8.66], [1.26, 2.86, 1.46], [9.54, 1.58, 7.36], [2.83, 4.12, 3.54]], "W": [[6.33, 6.49, 9.77], [5.24, 0.45, 8.45], [9.42, 2.33, 9.0], [2.3, 7.62, 4.68], [2.93, 3.71, 1.84], [7.81, 8.84, 1.6], [1.43, 10.43, 8.82]], "Zn": [[2.5, 9.54, 1.01], [3.73, 3.08, 5.11], [9.86, 5.37, 8.55], [10.49, 10.71, 2.97], [1.85, 4.94, 7.2], [0.14, 10.03, 6.02], [7.01, 6.74, 4.46], [2.98, 6.44, 10.74], [5.41, 8.72, 6.26], [10.04, 7.71, 3.97], [10.48, 2.95, 2.7], [9.34, 9.95, 9.63], [4.93, 9.02, 3.3], [7.99, 0.27, 7.13], [10.64, 7.59, 0.77], [7.35, 4.77, 7.14], [9.14, 1.93, 5.3], [1.01, 2.04, 5.1], [8.17, 9.56, 4.78], [8.13, 1.46, 1.17], [0.65, 1.11, 0.59], [5.85, 0.85, 4.88], [4.59, 5.57, 6.5], [6.73, 3.84, 4.48], [2.87, 0.64, 2.96], [0.91, 7.28, 9.28], [3.58, 7.62, 8.23]]}}, "density": {"method": "The volume that VASP's r²SCAN+rVV10 gave after the learned potential's quench.", "known_error": "It was 4% from the measured density (root mean square) in 45 oxide glasses and dense films.", "g_per_cm3": 5.6}, "thermal_conductivity": {"method": "Calculated by the harmonic theory of Allen and Feldman, in r²SCAN+rVV10 without spin, by our plane-wave PAW DFT code. That relaxed the cell's atoms again at its volume, to 0.003 eV/Å, and found its force constants by perturbation theory, at 500 eV and Γ. They were interpolated to 4×4×4 wavevectors, with the long-ranged forces of the Born charges. A mode's diffusivity sums its couplings to the others by the heat flux, and we gave that sum's delta function a Gaussian's standard deviation of 1 meV, which is four spacings of the lower half of the modes. The modes have Bose–Einstein statistics, and the structure is frozen at every temperature. Anharmonicity, the long free paths of sound waves, any electrons' heat and a film's interfaces are left out.", "known_error": "It usually reads low, and it failed its check on films. For about 55 bulk oxide glasses at room temperature, it gave a median 0.8 of the measured value, and 0.65 to 1.1 for eight in ten. About a quarter of those were measured as diffusivities, which we multiplied by our own heat capacities. For 19 oxide and nitride films the median was 0.8 too, but that range was 0.5 to 1.6, and it predicted the changes between one laboratory's films no better than assuming none. In–Zn and In–Ga–Zn oxides read 0.45 to 0.75, and no oxide of Hf or Zr could be checked. Other temperatures are nearly unchecked, and the cold values can be much lower still, as Si₃N₄'s was at 100 K.", "at_300_k_w_per_m_k": 0.613, "along_x_y_and_z_at_300_k_w_per_m_k": [0.645, 0.606, 0.586], "by_temperature_w_per_m_k": {"100 K": 0.372, "150 K": 0.472, "200 K": 0.537, "250 K": 0.581, "300 K": 0.613, "400 K": 0.651, "500 K": 0.673, "600 K": 0.686}}, "dielectric_response": {"method": "Perturbation theory in r²SCAN+rVV10 by our DFT code, on a shifted 2×2×2 mesh, with the ions' part from the harmonic modes at Γ. One soft mode can dominate that part in a cell.", "known_error": "These weren't themselves checked against measurements. In 356 oxide cells both constants were a median 2% above those of a method in VASP, whose static constant erred by about 25% against measured oxides. That one was 1.6 to 1.8 times too high for five of nine films with much La or Zr, and only 0.4 to 0.6 of the four highest measured constants, those of Nb₂O₅, SrTa₂O₆, LaLuO₃ and a bismuth borate.", "electronic_dielectric_constant": 3.74, "static_dielectric_constant": 12.3, "mean_born_charges_e": {"Ga": 3.03, "Mg": 2.25, "O": -1.95, "W": 5.1, "Zn": 2.1}}, "run_times": ["r²SCAN+rVV10 relaxation, perturbation theory with a field and Allen–Feldman sums in our DFT code (98 atoms): 609 s on 16 vCPUs (AMD EPYC)."]}